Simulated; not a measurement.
{"formula": "BaPd2F6", "space_group": "I4/mmm", "property": "orbital make-up of the electronic states", "method": {"name": "r²SCAN, with Löwdin's projections of the states", "program": "our DFT code", "known_error": "In our tests on 61 crystals, our DFT code and VASP agreed within 0.05 eV on a centre and 1 point on a share nine times in ten, but another choice of orbitals often changes a share by 10 to 60% of itself, and typically moves a centre by 0.1 eV, or by 0.3 for an early metal's d and 0.7 for a metal's p."}, "notes": ["Our DFT code projects the states on free atoms' orbitals, made orthogonal by Löwdin's method, and our own script averages over energy, so counts and shares are approximate.", "A shell's centre is the mean energy of the middle 80% of its filled states, over all its element's atoms, and its marks are the means around their 10% and 90% points. Its count includes its share of the bonds, so a formally empty shell has one too.", "What a shell has below the lowest energy that is counted, as in the 2s bands of N, O and F, is left out, so its count can be short.", "Energies are from the valence-band top, and states are counted down to −12 eV, or −17 for Ba 5p. A shell may have gaps between its marks, so its centre is a mean and needn't be a level. Weight in a distant band can pull a mark far out, and the centre too.", "The shares of the highest filled and the lowest empty state are means over any states that are degenerate with them. Those within 0.3 eV can differ, since a flatter band nearby can outweigh that state.", "The rest of the states lies in shells that aren't named, such as most elements' outer s, or in no orbital, as between the atoms. Most metals' empty p shells aren't projected on, so their neighbours' counts and shares take in part of that weight.", "The empty d shell of Ba is projected on for the shares, and not for the counts.", "The d shell of Ba is wide enough to take in part of the neighbours' states, so its weight in the filled states can be too high.", "These states are calculated without spin–orbit coupling, which would split Ba 5p.", "The remaining notes are on the crystal's structure and ground state.", "r²SCAN can choose the wrong magnetic order, or give one to a crystal that really has none."], "caution": "The crystal's structure or ground state is in some doubt; see the notes after the results.", "values": {"filled_shells": {"Ba 5p": {"electrons_per_atom": 5.9, "centre_eV": -10.11, "lower_mark_eV": -10.2, "upper_mark_eV": -8.8}, "Pd 4d": {"electrons_per_atom": 8.3, "centre_eV": -2.33, "lower_mark_eV": -5.6, "upper_mark_eV": -0.8}, "F 2p": {"electrons_per_atom": 5.7, "centre_eV": -3.79, "lower_mark_eV": -6.1, "upper_mark_eV": -1.7}}, "shares_within_0.3_eV_of_the_valence_band_top_percent": {"Pd 4d": 55, "F 2p": 38, "Ba 5d": 1, "the rest": 6}, "shares_within_0.3_eV_of_the_conduction_band_bottom_percent": {"Pd 4d": 78, "F 2p": 19, "the rest": 2}, "shares_of_the_highest_filled_state_percent": {"Pd 4d": 53, "F 2p": 42, "the rest": 5}, "shares_of_the_lowest_empty_state_percent": {"Pd 4d": 82, "F 2p": 13, "the rest": 5}}, "structure": {"cell": {"a": 4.531, "c": 13.973}, "sites": [["Ba", "2a", 0, 0, 0], ["Pd", "4d", 0, 0.5, 0.25], ["F", "4e", 0, 0, 0.2457], ["F", "8g", 0, 0.5, 0.1035]], "relaxed_in": "r²SCAN", "starting_structure": "a calculated one from the Alexandria database"}, "ground_state": {"method": "r²SCAN", "program": "our DFT code", "energy_above_hull_meV_per_atom": 72, "magnetic_order": "antiferromagnetic"}, "notes_on_the_results": {"notes": ["The highest energy at which Ba 5p holds most of the states is −9.89 eV, and the next band begins 2.85 eV above that.", "The remaining notes are on the crystal's structure and ground state.", "Without a U, the gap in r²SCAN of a compound with moments on an open d shell can be several times too narrow."]}, "run_times": {"this_property": ["Our DFT code, r²SCAN single point with density of states, 2 runs (18 atoms, 5×5×5 k-mesh, 900-point k-mesh for the density of states, spin-polarised): 35 to 49 s each on 16 vCPUs (AMD EPYC).", "Of these, the runs added for the analysis of the shells (methods run: r²SCAN) used 13 vCPU-minutes.", "Of these, the runs added for the analysis of the band edges (methods run: r²SCAN) used 9.3 vCPU-minutes.", "A calculation may also rest on runs that weren't added for it."]}}